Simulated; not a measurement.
{"formula": "Hf2Ge", "space_group": "I4/mcm", "property": "Raman spectrum", "method": {"name": "harmonic modes at Γ, from force constants by perturbation theory in r²SCAN", "program": "The DFT code, with our own scripts for the modes and their symmetries", "known_error": "In our tests on 8 metals, half of 23 measured Raman lines were met within 2.1%, but three were 13 to 15% off."}, "notes": ["The lines' areas aren't calculated.", "The k-points can move a metal's low modes far: in our tests a denser mesh raised one by half in one metal, and made a large imaginary one real in another.", "The values leave out spin–orbit coupling."], "caution": "Some of these results are doubtful; see the notes after them.", "values": {"lines_allowed_by_symmetry": 5, "strongest_line_cm-1": null, "strongest_line_percent_of_area": null, "strongest_line_efficiency_1e-9_per_cm_per_sr": null, "total_efficiency_1e-9_per_cm_per_sr": null, "lines": [{"frequency_cm-1": 90, "symmetry": "Eg", "kinetic_energy_and_motion": "Hf 90%"}, {"frequency_cm-1": 135, "symmetry": "B2g", "kinetic_energy_and_motion": "Hf 100%"}, {"frequency_cm-1": 145, "symmetry": "B1g", "kinetic_energy_and_motion": "Hf 100%"}, {"frequency_cm-1": 156, "symmetry": "A1g", "kinetic_energy_and_motion": "Hf 100%"}, {"frequency_cm-1": 211, "symmetry": "Eg", "kinetic_energy_and_motion": "Ge 90%"}], "optical_modes_by_where_symmetry_allows_them": {"Raman": "A1g + B1g + B2g + 2Eg", "infrared": "A2u + 2Eu", "neither Raman nor infrared": "2A2g + B1u"}}, "structure": {"cell": {"a": 6.606, "c": 5.278}, "sites": [["Hf", "8h", 0.1552, 0.6552, 0], ["Ge", "4a", 0, 0, 0.25]], "relaxed_in": "r²SCAN", "starting_structure": "a calculated one from the Materials Project"}, "ground_state": {"method": "r²SCAN", "program": "dft", "energy_above_hull_meV_per_atom": 0, "magnetic_order": "none"}, "notes_on_the_results": {"notes": ["In r²SCAN the crystal has no gap, so any laser would be in resonance.", "A separate calculation of its harmonic spectrum, by frozen waves, found no imaginary mode at its own wavevectors.", "The remaining notes are on the crystal's structure and ground state.", "Learned potentials relaxed some other structures of this formula and put them higher, and DFT didn't calculate them, so one may still be lower."]}, "run_times": {"this_property": ["r²SCAN DFPT Γ-point phonons with their ground state (6 atoms, 768 k-points): 4.9 min on 16 vCPUs (AMD EPYC)."]}}